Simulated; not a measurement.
{"formula": "V3Pt", "space_group": "Pm-3n", "property": "surface energy and work function", "of": {"face": "(1 0 0)", "termination": "half a plane of V, with V2Pt at 1.20 Å beneath it as cut"}, "method": {"name": "r²SCAN on a slab", "program": "dft", "known_error": "In our r²SCAN tests on four faces of Fe and Ni, work functions were 0.25 to 1.0 eV too low, and Fe's mean surface energy matched measurement; other magnets' are untested."}, "notes": ["The slab was started in the crystal's magnetic order, and no other was tried at the face.", "The surface stress is rough: in our test on one face of a metal, it went from 0.8 to 1.9 N/m with the mesh and the thickness.", "The moments are sizes, for each element's outermost atoms, however deep those lie. Each is within a sphere whose radius is about 0.4 of its atom's shortest bond, so a change in that bond at the face changes the value by that alone.", "The cut leaves half of one plane on each side, and a face that ends in a whole plane can have very different values.", "The cut breaks 39.2 V–V (2.40 to 2.94 Å) and 26.1 V–Pt (2.68 Å) bonds per nm², for the two new faces together.", "The slab is bare and stoichiometric. A learned potential (PET-OMat) chose its cut and starting positions, from which r²SCAN relaxed it. A reconstruction may have been missed, and no other thickness was tried.", "The values leave out spin–orbit coupling.", "The remaining notes are on the crystal's structure and ground state.", "r²SCAN can give a metal moments that are too large, or that the real one lacks, and can choose the wrong order."], "caution": "Some of these results are doubtful; see the notes after them.", "structure": {"cell": {"a": 4.794}, "sites": [["V", "6c", 0.25, 0, 0.5], ["Pt", "2a", 0, 0, 0]], "relaxed_in": "r²SCAN", "starting_structure": "a measured one from the Crystallography Open Database", "slab": {"atoms": 48, "thickness_A": 14.4, "surface_cell": {"a": 6.78, "b": 6.78, "gamma": 90.0}}}, "values": {"surface_energy_J_per_m2": 2.85, "work_function_eV": 4.37, "tensile_surface_stress_averaged_over_directions_N_per_m": 2.0, "outer_atoms_move_out_from_slab_middle_A": {"V": -0.21}, "moment_within_spheres_of_topmost_atoms_μB": {"V": 0.0}, "their_moment_within_spheres_in_the_crystal_μB": {"V": 0.0}}, "ground_state": {"method": "r²SCAN", "program": "dft", "energy_above_hull_meV_per_atom": 0, "magnetic_order": "antiferromagnetic"}, "notes_on_the_results": {"notes": ["Another cut of this face, which the learned potential puts about as low or lower, wasn't calculated to the end or failed a check."]}, "run_times": {"this_property": ["The learned potential PET-OMat, first guess at the structure, which DFT may not use (8 atoms): 8 s on 4 vCPUs (Intel Xeon).", "The learned potential PET-OMat, screening and relaxations of candidate slabs, 3 runs (at most 96 atoms): from 35 s (1 face) to 76 s (8 faces) on 16 vCPUs, summing to 2.6 min.", "r²SCAN relaxation in a fixed cell, with its SCF unconverged, 4 runs (spin-polarised, cell with vacuum): from 24 min (32 atoms, 36 k-points) to 4.8 h (64 atoms, 24 k-points) on 16 vCPUs, summing to 6.8 h.", "r²SCAN relaxation in a fixed cell, 2 runs (spin-polarised, cell with vacuum): 86 min (32 atoms, 36 k-points, 5 steps) and 2.1 h (24 atoms, 64 k-points, 9 steps) on 32 vCPUs (Intel Xeon).", "r²SCAN relaxation in a fixed cell, 4 runs (spin-polarised, cell with vacuum): from 31 min (24 atoms, 48 k-points, 7 steps) to 2.8 h (48 atoms, 32 k-points, 7 steps) on 16 vCPUs, summing to 6.3 h.", "r²SCAN single point, 10 runs (spin-polarised): from 2.0 min (8 atoms, 2,016 k-points) to 2.1 h (48 atoms, 48 k-points, cell with vacuum) on 16 vCPUs (AMD EPYC), summing to 3.8 h.", "r²SCAN single point, with its SCF unconverged, 2 runs (48 atoms, 72 k-points, spin-polarised, cell with vacuum): 66 to 89 min each on 32 vCPUs (AMD EPYC).", "r²SCAN single point, out of memory (48 atoms, 72 k-points, spin-polarised, cell with vacuum): 6 s on 32 vCPUs (AMD EPYC).", "r²SCAN relaxation in a fixed cell, out of memory (64 atoms, 24 k-points, spin-polarised, cell with vacuum): 4 s on 32 vCPUs (AMD EPYC).", "Together these used 469 vCPU-hours.", "These runs were for 7 cuts of its faces together."]}}